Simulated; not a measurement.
{"formula": "Ca3AsBr3", "space_group": "Pm-3m", "property": "Bader charges", "method": {"name": "r²SCAN+rVV10, with Bader's analysis of the density", "program": "our DFT code", "known_error": "In our tests on over 100 crystals, our DFT code's and VASP's mean charges of an element differed by 0.01 e in the median, and by about 0.3 e at most, in perchlorates, where our DFT code's match a calculation with all the electrons."}, "notes": ["A Bader charge is not an oxidation state: in a salt it's usually smaller, and in an alloy it also counts how the atoms share the space.", "Our own script averages the atoms' charges, and gives any maximum of the density on a bond between two like atoms of a non-metal or metalloid to those atoms.", "The remaining notes are on the crystal's structure and ground state.", "The gap in r²SCAN+rVV10 is typically 20 to 30% too narrow, by our tests."], "structure": {"cell": {"a": 5.889}, "sites": [["Ca", "3c", 0, 0.5, 0.5], ["As", "1b", 0.5, 0.5, 0.5], ["Br", "3d", 0.5, 0, 0]], "relaxed_in": "r²SCAN+rVV10", "starting_structure": "a calculated one from the Materials Project"}, "values": {"mean_charges_e": {"Ca": 1.5, "As": -2.01, "Br": -0.83}, "mean_basin_volumes_Å3": {"Ca": 14.0, "As": 43.0, "Br": 39.3}}, "ground_state": {"method": "r²SCAN+rVV10", "program": "our DFT code", "energy_above_hull_meV_per_atom": 0, "magnetic_order": "none"}, "run_times": {"this_property": ["Our DFT code, r²SCAN+rVV10 single point with Bader charges (7 atoms, 256 k-points): 11 s on 4 vCPUs (AMD EPYC)."]}}